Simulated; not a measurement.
{"formula": "MnCr2Ti3(PO4)6", "space_group": "P1", "property": "band gap", "method": {"name": "HSE06, without phonons or spin–orbit coupling", "program": "dft", "known_error": "In our tests on 44 magnetic insulators of 3d metals, HSE06 missed the measured gap, mostly an edge of absorption, by 0.7 eV on average, and was usually too wide."}, "notes": ["Whether the gap is direct is judged in the zone of the magnetic cell, which is twice as large as the crystal's primitive cell and folds its bands.", "The remaining notes are on the crystal's structure and ground state.", "r²SCAN+U can choose the wrong magnetic order, or give one to a crystal that really has none.", "With a U, an order of the d orbitals can distort a crystal far more than it really does."], "caution": "The crystal's structure or ground state is in some doubt; see the notes after the results.", "structure": {"cell": {"a": 8.457, "b": 8.459, "c": 8.614, "alpha": 91.71, "beta": 118.28, "gamma": 119.05}, "sites": [["Mn", "1a", 0, 0, 0], ["Cr", "1a", 0.2861, 0.3583, 0.6444], ["Cr", "1a", 0.2864, 0.8595, 0.1416], ["Ti", "1a", 0.5815, 0.7167, 0.2905], ["Ti", "1a", 0.5877, 0.2137, 0.7946], ["Ti", "1a", 0.9974, 0.5047, 0.4976], ["P", "1a", 0.0882, 0.4153, 0.1839], ["P", "1a", 0.0877, 0.9046, 0.404], ["P", "1a", 0.4965, 0.807, 0.8962], ["P", "1a", 0.5065, 0.3104, 0.1089], ["P", "1a", 0.7719, 0.5991, 0.677], ["P", "1a", 0.8084, 0.1095, 0.6049], ["O", "1a", 0.1021, 0.7544, 0.4939], ["O", "1a", 0.1192, 0.2598, 0.1625], ["O", "1a", 0.1199, 0.4581, 0.3751], ["O", "1a", 0.1233, 0.8949, 0.2483], ["O", "1a", 0.2615, 0.1037, 0.5615], ["O", "1a", 0.2618, 0.6099, 0.1905], ["O", "1a", 0.3004, 0.6118, 0.7335], ["O", "1a", 0.3478, 0.1213, 0.1111], ["O", "1a", 0.4671, 0.8107, 0.061], ["O", "1a", 0.4732, 0.2871, 0.9157], ["O", "1a", 0.4846, 0.4755, 0.148], ["O", "1a", 0.4941, 0.9767, 0.8334], ["O", "1a", 0.5943, 0.4419, 0.7009], ["O", "1a", 0.6241, 0.9436, 0.4158], ["O", "1a", 0.6538, 0.6587, 0.5159], ["O", "1a", 0.6887, 0.1725, 0.6543], ["O", "1a", 0.6985, 0.8201, 0.9504], ["O", "1a", 0.7381, 0.3733, 0.2589], ["O", "1a", 0.858, 0.5076, 0.6114], ["O", "1a", 0.8617, 0.8629, 0.3336], ["O", "1a", 0.865, 0.3657, 0.0187], ["O", "1a", 0.9399, 0.0612, 0.756], ["O", "1a", 0.9621, 0.7583, 0.8599], ["O", "1a", 0.9678, 0.2687, 0.5645]], "relaxed_in": "r²SCAN+U (U = 1.7 eV on Mn, 1 eV on Cr and 1.4 eV on Ti)", "starting_structure": "a calculated one from the Materials Project"}, "values": {"band_gap_eV": 1.83, "gap_type": "indirect, but nearly direct", "least_direct_gap_eV": 1.84, "sizes_of_the_largest_moments_within_atomic_spheres_μB": {"Mn": 4.14, "Cr": 3.28}}, "ground_state": {"method": "r²SCAN+U", "program": "dft", "energy_above_hull_meV_per_atom": 54, "band_gap_eV": 0.65, "magnetic_order": "antiferromagnetic", "kind_of_order_is_decided_in_this_method": false}, "notes_on_the_results": {"notes": ["The remaining notes are on the crystal's structure and ground state.", "The crystal's relaxation began in space group R3 with 36 atoms in the primitive cell, and didn't keep that symmetry.", "The magnetic order is undecided, since the lowest states are too close to rank with confidence."]}, "run_times": {"this_property": ["HSE06 single point with band energies (72 atoms, 6 k-points, bands at 8 k-points, spin-polarised): 3.4 min on 32 vCPUs (AMD EPYC)."]}}